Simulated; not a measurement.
{"formula": "MgMn4O8", "space_group": "R-3m", "property": "orbital make-up of the electronic states", "method": {"name": "r²SCAN+U (U = 1.7 eV on Mn), with Löwdin's projections of the states", "program": "our DFT code", "known_error": "In our tests on eleven compounds of Cr to Ni, VASP's U, which acts on other orbitals than our DFT code's, gave the d states 1 to 9 points more of the valence edge, in one made the lowest empty state another band's, and moved the d states' centre up by up to 0.4 eV and the anion's p down by up to 0.6 in the five where those were compared, while another choice of orbitals often changes a share by 10 to 60% of itself."}, "notes": ["Our DFT code projects the states on free atoms' orbitals, made orthogonal by Löwdin's method, and our own script averages over energy, so counts and shares are approximate.", "A shell's centre is the mean energy of the middle 80% of its filled states, over all its element's atoms, and its marks are the means around their 10% and 90% points. Its count includes its share of the bonds, so a formally empty shell has one too.", "What a shell has below the lowest energy that is counted, as in the 2s bands of N, O and F, is left out, so its count can be short.", "Energies are from the valence-band top, and states are counted down to −12 eV. A shell may have gaps between its marks, so its centre is a mean and needn't be a level. Weight in a distant band can pull a mark far out, and the centre too.", "The U lowers the filled states of the shell that it acts on and raises the empty ones, so these figures depend on its size.", "The shares of the highest filled and the lowest empty state are means over any states that are degenerate with them. Those within 0.3 eV can differ, since a flatter band nearby can outweigh that state.", "The rest of the states lies in shells that aren't named, such as most elements' outer s, or in no orbital, as between the atoms. Most metals' empty p shells aren't projected on, so their neighbours' counts and shares take in part of that weight.", "The remaining notes are on the crystal's structure and ground state.", "In our tests on oxides of divalent Mn or Ni, the gap in r²SCAN with a U was mostly too narrow, by up to 1.8 eV.", "r²SCAN+U can choose the wrong magnetic order, or give one to a crystal that really has none."], "values": {"filled_shells": {"Mn 3d": {"electrons_per_atom": 4.9, "centre_eV": -4.28, "lower_mark_eV": -6.7, "upper_mark_eV": -1.6}, "O 2p": {"electrons_per_atom": 5.0, "centre_eV": -3.9, "lower_mark_eV": -6.2, "upper_mark_eV": -1.9}}, "shares_within_0.3_eV_of_the_valence_band_top_percent": {"Mn 3d": 54, "O 2p": 43, "the rest": 3}, "shares_within_0.3_eV_of_the_conduction_band_bottom_percent": {"Mn 3d": 53, "O 2p": 40, "the rest": 7}, "shares_of_the_highest_filled_state_percent": {"Mn 3d": 49, "O 2p": 49, "the rest": 2}, "shares_of_the_lowest_empty_state_percent": {"Mn 3d": 56, "O 2p": 36, "the rest": 8}, "other_spins_edge_below_the_valence_band_top_eV": 1.58, "other_spins_edge_above_the_conduction_band_bottom_eV": 0.52, "top_and_bottom_have_opposite_spins": true}, "structure": {"cell": {"a": 5.785, "c": 15.413}, "sites": [["Mg", "3a", 0, 0, 0], ["Mn", "3b", 0, 0, 0.5], ["Mn", "9e", 0.5, 0, 0], ["O", "6c", 0, 0, 0.2702], ["O", "18h", 0.155, 0.845, 0.6014]], "relaxed_in": "r²SCAN+U (U = 1.7 eV on Mn)", "starting_structure": "a calculated one from the Materials Project"}, "ground_state": {"method": "r²SCAN+U", "program": "our DFT code", "energy_above_hull_meV_per_atom": 51, "magnetic_order": "ferrimagnetic"}, "run_times": {"this_property": ["Our DFT code, r²SCAN+U single point with density of states (13 atoms, 6×6×6 k-mesh, 12×12×12 k-mesh for the density of states, spin-polarised): 25 s on 16 vCPUs (AMD EPYC)."]}}